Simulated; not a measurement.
{"formula": "CuGaS2", "space_group": "I-42d", "property": "formation and cohesive energy", "units": {"formation energy": "eV per atom", "cohesive energy": "eV per atom"}, "notes": ["The measured volume is a single paper's, mostly at room temperature, and other papers' can differ from it by 1 or 2%.", "These energies are for 0 K, without zero-point motion, and without spin–orbit coupling unless their method names it.", "The starting structure is a measured one from the Crystallography Open Database, with 8 atoms in the primitive cell.", "A method without structure_from relaxed the crystal itself. Its time sums all of its runs on this crystal, with any search of magnetic orders. A method with structure_from starts from that ground state, whose runs its time leaves out, and so does one with relaxed_again_from, which then relaxes the crystal by its own method. Runs on elements and free atoms, which many crystals share, are mostly left out too. Machines differ, so like runs' times can differ severalfold. K-points are counted before symmetry."], "calculated": {"the local density approximation": [{"method": "LDA", "program": "our DFT code", "notes": ["Its PAW files were made for PBE, and in tests two programs' LDA formation energies typically differed by 0.01 eV per atom, and by 0.02 in oxides."], "values": {"formation energy": -0.642}, "volume_above_measured_percent": -5.3, "vCPU_hours": 0.053, "longest_run": "Our DFT code, LDA relaxation (8 atoms, 147 k-points, 5 steps): 15 s on 4 vCPUs (Intel Xeon)"}], "GGAs": [{"method": "BLYP", "program": "our DFT code", "values": {"formation energy": -0.609}, "volume_above_measured_percent": 8.9, "vCPU_hours": 0.16, "longest_run": "Our DFT code, BLYP relaxation (8 atoms, 147 k-points, 6 steps): 82 s on 4 vCPUs (Intel Xeon)"}, {"method": "PBE", "program": "VASP 6.6.1", "values": {"formation energy": -0.581}, "volume_above_measured_percent": 2.6}, {"method": "PBE", "program": "our DFT code", "values": {"formation energy": -0.586}, "volume_above_measured_percent": 2.4, "vCPU_hours": 0.11, "longest_run": "Our DFT code, PBE single point with band energies (8 atoms, 147 k-points, bands at 90 k-points): 29 s on 4 vCPUs (Intel Xeon)"}, {"method": "PBEsol", "program": "our DFT code", "values": {"formation energy": -0.612}, "volume_above_measured_percent": -2.4, "vCPU_hours": 0.13, "longest_run": "Our DFT code, PBEsol relaxation (8 atoms, 147 k-points, 6 steps): 55 s on 4 vCPUs (Intel Xeon)"}, {"method": "PBEsol", "program": "VASP 6.6.1", "values": {"formation energy": -0.608}, "volume_above_measured_percent": -2.2}, {"method": "revPBE", "program": "our DFT code", "values": {"formation energy": -0.535}, "volume_above_measured_percent": 5.1, "vCPU_hours": 0.071, "longest_run": "Our DFT code, revPBE relaxation (8 atoms, 147 k-points, 5 steps): 18 s on 4 vCPUs (Intel Xeon)"}, {"method": "RPBE", "program": "our DFT code", "values": {"formation energy": -0.531}, "volume_above_measured_percent": 6.1, "vCPU_hours": 0.08, "longest_run": "Our DFT code, RPBE relaxation (8 atoms, 147 k-points, 7 steps): 25 s on 4 vCPUs (Intel Xeon)"}], "GGAs with dispersion forces": [{"method": "BEEF-vdW", "program": "VASP 6.6.1", "values": {"formation energy": -0.589}, "volume_above_measured_percent": 4.7}, {"method": "optB86b-vdW", "program": "VASP 6.6.1", "values": {"formation energy": -0.616}, "volume_above_measured_percent": 0.5}, {"method": "optB88-vdW", "program": "VASP 6.6.1", "values": {"formation energy": -0.64}, "volume_above_measured_percent": 2.5}, {"method": "PBE+D3", "program": "our DFT code", "values": {"formation energy": -0.595}, "volume_above_measured_percent": -1.4, "vCPU_hours": 0.12, "longest_run": "Our DFT code, PBE+D3 relaxation (8 atoms, 147 k-points, 5 steps): 38 s on 4 vCPUs (Intel Xeon)"}, {"method": "rev-vdW-DF2", "program": "VASP 6.6.1", "values": {"formation energy": -0.621}, "volume_above_measured_percent": 0.9}, {"method": "revPBE+D3", "program": "our DFT code", "values": {"formation energy": -0.575}, "volume_above_measured_percent": -2.8, "vCPU_hours": 0.079, "longest_run": "Our DFT code, revPBE+D3 single point with band energies (8 atoms, 147 k-points, bands at 90 k-points): 33 s on 4 vCPUs (Intel Xeon)"}, {"method": "rVV10", "program": "VASP 6.6.1", "values": {"formation energy": -0.612}, "volume_above_measured_percent": 4.0}, {"method": "vdW-DF-cx", "program": "VASP 6.6.1", "values": {"formation energy": -0.606}, "volume_above_measured_percent": -1.0}, {"method": "vdW-DF2", "program": "VASP 6.6.1", "values": {"formation energy": -0.641}, "volume_above_measured_percent": 11.8}, {"method": "vdW-DF3-opt2", "program": "VASP 6.6.1", "values": {"formation energy": -0.624}, "volume_above_measured_percent": 0.4}], "meta-GGAs": [{"method": "LAK", "program": "VASP 6.6.1", "values": {"formation energy": -0.781}, "volume_above_measured_percent": 4.2}, {"method": "MS2", "program": "VASP 6.6.1", "values": {"formation energy": -0.554}, "volume_above_measured_percent": -0.4}, {"method": "OFR2", "program": "VASP 6.6.1", "notes": ["In our tests this functional took one or more elements, which it isn't run on, to energies that seem too low by over 0.1 eV per atom. A compound could do the same."], "values": {"formation energy": -0.631}, "volume_above_measured_percent": -1.8}, {"method": "revTPSS", "program": "VASP 6.6.1", "notes": ["In our tests this functional took one or more elements, which it isn't run on, to energies that seem too low by over 0.1 eV per atom. A compound could do the same."], "values": {"formation energy": -0.493}, "volume_above_measured_percent": 0.2}, {"method": "r²SCAN", "program": "our DFT code", "values": {"formation energy": -0.712, "cohesive energy": 3.87}, "volume_above_measured_percent": -0.7, "vCPU_hours": 0.047, "longest_run": "Our DFT code, r²SCAN single point (8 atoms, 75 k-points, spin-polarised): 11 s on 4 vCPUs (Intel Xeon 6975P-C)"}, {"method": "r²SCAN", "program": "VASP 6.6.1", "values": {"formation energy": -0.713, "cohesive energy": 3.86}, "volume_above_measured_percent": -0.8}, {"method": "r²SCAN", "program": "ABINIT 10.8.3", "values": {"formation energy": -0.715}, "volume_above_measured_percent": -0.6}, {"method": "r²SCAN+D3", "program": "our DFT code", "values": {"formation energy": -0.709}, "volume_above_measured_percent": -2.2, "vCPU_hours": 0.11, "longest_run": "Our DFT code, r²SCAN+D3 relaxation (8 atoms, 75 k-points, 5 steps): 66 s on 4 vCPUs (Intel Xeon)"}, {"method": "r²SCAN+D4", "program": "our DFT code", "values": {"formation energy": -0.718}, "volume_above_measured_percent": -2.0, "vCPU_hours": 0.083, "longest_run": "Our DFT code, r²SCAN+D4 single point (8 atoms, 75 k-points, spin-polarised): 37 s on 4 vCPUs (Intel Xeon)"}, {"method": "r²SCAN+rVV10", "program": "our DFT code", "values": {"formation energy": -0.713, "cohesive energy": 4.04}, "volume_above_measured_percent": -1.8, "vCPU_hours": 0.17, "longest_run": "Our DFT code, r²SCAN+rVV10 single point (8 atoms, 245 k-points): 49 s on 4 vCPUs (Intel Xeon)"}, {"method": "r²SCAN-L", "program": "VASP 6.6.1", "notes": ["In our tests this functional took one or more elements, which it isn't run on, to energies that seem too low by over 0.1 eV per atom. A compound could do the same."], "values": {"formation energy": -0.667}, "volume_above_measured_percent": 0.4}, {"method": "SCAN", "program": "VASP 6.6.1", "values": {"formation energy": -0.68}, "volume_above_measured_percent": -1.2}], "hybrid functionals": [{"method": "B3LYP", "program": "our DFT code", "values": {"formation energy": -0.752}, "volume_above_measured_percent": 6.0, "vCPU_hours": 0.96, "longest_run": "Our DFT code, B3LYP relaxation (8 atoms, 32 k-points, 5 steps): 2.4 min on 16 vCPUs (Intel Xeon)"}, {"method": "HSE06", "program": "our DFT code", "values": {"formation energy": -0.735}, "volume_above_measured_percent": 1.2, "vCPU_hours": 1.2, "longest_run": "Our DFT code, HSE06 relaxation (8 atoms, 32 k-points, 4 steps): 3.3 min on 16 vCPUs (Intel Xeon)"}, {"method": "HSE06+D3", "program": "our DFT code", "values": {"formation energy": -0.729}, "volume_above_measured_percent": -2.8, "vCPU_hours": 0.87, "longest_run": "Our DFT code, HSE06+D3 relaxation (8 atoms, 32 k-points, 4 steps): 96 s on 16 vCPUs (AMD EPYC)"}, {"method": "HSEsol", "program": "our DFT code", "values": {"formation energy": -0.755}, "volume_above_measured_percent": -2.2, "vCPU_hours": 0.46, "longest_run": "Our DFT code, HSEsol relaxation (8 atoms, 32 k-points, 4 steps): 67 s on 16 vCPUs (Intel Xeon)"}, {"method": "PBE0", "program": "our DFT code", "values": {"formation energy": -0.747}, "volume_above_measured_percent": 1.0, "vCPU_hours": 0.58, "longest_run": "Our DFT code, PBE0 single point (8 atoms, 5×5×5 k-mesh): 61 s on 16 vCPUs (Intel Xeon)"}, {"method": "r²SCAN0", "program": "our DFT code", "values": {"formation energy": -0.83}, "volume_above_measured_percent": -0.4, "vCPU_hours": 0.63, "longest_run": "Our DFT code, r²SCAN0 relaxation (8 atoms, 32 k-points, 4 steps): 75 s on 16 vCPUs (Intel Xeon)"}, {"method": "r²SCANh", "program": "our DFT code", "values": {"formation energy": -0.76}, "volume_above_measured_percent": -0.6, "vCPU_hours": 0.41, "longest_run": "Our DFT code, r²SCANh relaxation (8 atoms, 32 k-points, 4 steps): 44 s on 16 vCPUs (AMD EPYC)"}]}, "without_a_value": [{"methods": ["AM05 in VASP"], "why": "It ran, and gave no value of this that we count. Its report says: Elemental S couldn't be calculated in AM05, so there is no formation energy."}]}